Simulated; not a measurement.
{"formula": "Pb2InBr5", "space_group": "P2_1/c", "property": "effective masses", "method": {"name": "r²SCAN+rVV10 without spin–orbit coupling or phonons, as the bare bands' conductivity masses, averaged over each edge's carriers at 300 K", "program": "The DFT code and BoltzTraP2 26.3.1", "known_error": "Without spin–orbit coupling, masses in compounds of Tl, Pb, Bi, Po or At can be far off, and in our tests on two lead chalcogenides were about four times the measured ones or more."}, "notes": ["A carrier's mass is the harmonic mean over directions.", "The distance to the next band is the least at one k-point, among the states within 0.1 eV of the edge.", "Spin–orbit coupling on its heavy atoms can change the masses markedly.", "The remaining notes are on the crystal's structure and ground state.", "Without spin–orbit coupling, the gap in r²SCAN+rVV10 of a halide of Tl or Pb is typically about 10% too narrow.", "With spin–orbit coupling a gap in r²SCAN+rVV10 is usually too narrow, so it needn't be nearer the real one than the gap without."], "caution": "The crystal's structure or ground state is in some doubt; see the notes after the results.", "structure": {"cell": {"a": 9.242, "b": 8.26, "c": 12.989, "beta": 90.34}, "sites": [["Pb", "4e", 0.0086, 0.014, 0.1776], ["Pb", "4e", 0.2549, 0.0742, 0.4933], ["In", "4e", 0.4898, 0.5389, 0.3308], ["Br", "4e", 0.0435, 0.6662, 0.0961], ["Br", "4e", 0.225, 0.0365, 0.9986], ["Br", "4e", 0.2298, 0.6556, 0.8124], ["Br", "4e", 0.2342, 0.187, 0.7233], ["Br", "4e", 0.4567, 0.6764, 0.0877]], "relaxed_in": "r²SCAN+rVV10", "starting_structure": "a calculated one from the Materials Cloud three-dimensional crystals database, as copied in the data set Massive Atomic Diversity"}, "values": {"electron_mass_mₑ": 0.72, "electron_masses_by_direction_mₑ": {"at 7° from the normal to the bc plane": 0.47, "at 7° from c": 0.79, "along b": 1.3}, "electron_density_of_states_mass_mₑ": 0.79, "effective_density_of_conduction_states_at_300_K_per_cm3": 1.8e+19, "conduction_bottom_at": "Γ", "distance_to_the_next_conduction_band_eV": 0.07, "hole_mass_mₑ": 1.0, "hole_masses_by_direction_mₑ": {"at 2° from the normal to the bc plane": 0.72, "at 2° from c": 1.2, "along b": 1.4}, "hole_density_of_states_mass_mₑ": 1.0, "effective_density_of_valence_states_at_300_K_per_cm3": 2.5e+19, "valence_top_at": "Γ", "distance_to_the_next_valence_band_eV": 0.03}, "ground_state": {"method": "r²SCAN+rVV10", "program": "dft", "energy_above_hull_meV_per_atom": 0, "magnetic_order": "none"}, "notes_on_the_results": {"notes": ["The remaining notes are on the crystal's structure and ground state.", "An estimate puts this formula's other structure higher. It rests on a stored DFT result in the DFT code's r²SCAN, shifted by a fit to the scale of the DFT code's r²SCAN+rVV10. Only the shift depends on a structure that a learned potential relaxed.", "The ground state's band edges weren't searched for again with spin–orbit coupling, so its gap with that may be too wide."]}, "run_times": {"this_property": ["r²SCAN+rVV10 single point with band energies, 5 runs (32 atoms, 12 k-points): from 25 s (bands at 22 k-points) to 3.0 min (bands at 320 k-points) on 16 vCPUs (AMD EPYC), summing to 8.7 min.", "BoltzTraP2, band interpolation and Boltzmann transport (32 atoms, 8 bands, 406 irreducible k-points): 3 s on 4 vCPUs (Intel Xeon).", "Together these used 2.3 vCPU-hours."]}}